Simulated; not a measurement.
{"formula": "La4N2Te2S", "space_group": "C2/m", "property": "dielectric response", "method": {"name": "r²SCAN perturbation theory for the field, and r²SCAN+rVV10 finite displacements for the vibrations, at 0 K", "program": "dft", "known_error": "In our tests against measurements, in r²SCAN, electronic permittivities of main-group and closed-shell compounds were typically 4% too high (65 crystals), and static ones from 20 to 40 were 16% off (20, mostly measured at room temperature)."}, "notes": ["In our tests on crystals that have gaps under 1.5 eV and no Pb or Bi, the electronic permittivity was up to 40% off.", "The indices and the reflectance, at normal incidence, hold well below the gap and above the vibrations, and the polarisability is by Clausius and Mossotti's relation. A single permittivity is a mean over directions, and the single index and the reflectance follow from the mean electronic permittivity. The principal indices are listed lowest first, and the birefringence is their spread.", "Tensors have x along a and y in the plane of a and b, and a Born tensor is that of the atom at its site's listed position, with a row for each direction of the field. An element's sites are numbered in the structure's order.", "The listed frequencies are harmonic, at Γ and transverse, with each degenerate set given once. Stability away from Γ wasn't calculated.", "The values leave out spin–orbit coupling.", "The remaining notes are on the crystal's structure and ground state.", "Without spin–orbit coupling, a narrow gap in r²SCAN+rVV10 of a compound of Sb, Te, Hg or Tl can be too wide as well as too narrow."], "caution": "Some of these results are doubtful; see the notes after them.", "values": {"static_permittivity": 20.2, "electronic_permittivity": 7.64, "ionic_permittivity": 12.5, "refractive_index": 2.76, "principal_refractive_indices": [2.684, 2.795, 2.812], "birefringence": 0.128, "reflectance_below_the_gap": 0.22, "electronic_polarisability_Å3_per_formula_unit": 39.1, "static_permittivity_tensor": [[20.4, 0, 1.8], [0, 22.2, 0], [1.8, 0, 17.9]], "electronic_permittivity_tensor": [[7.66, 0, 0.34], [0, 7.81, 0], [0.34, 0, 7.46]], "born_charges_e": [{"site": "La1", "mean": 4.08, "tensor": [[4.25, 0, 0.05], [0, 4.4, 0], [0.14, 0, 3.59]]}, {"site": "La2", "mean": 4.08, "tensor": [[4.05, 0, 0.62], [0, 3.74, 0], [0.58, 0, 4.46]]}, {"site": "N", "mean": -4.04, "tensor": [[-4.25, 0, -1.01], [0, -3.85, 0], [-1.01, 0, -4.01]]}, {"site": "Te", "mean": -2.67, "tensor": [[-2.59, 0, -0.03], [0, -2.79, 0], [-0.1, 0, -2.62]]}, {"site": "S", "mean": -2.91, "tensor": [[-2.91, 0, 0.72], [0, -3.0, 0], [0.75, 0, -2.82]]}], "infrared_active_frequencies_cm-1": [75, 75, 96, 98, 104, 176, 186, 231, 234, 312, 414, 475], "permittivity_that_each_adds": [2.06, 1.11, 0.36, 0.74, 2.16, 0.87, 0.31, 0.91, 0.84, 1.47, 0.59, 1.13], "other_optical_frequencies_cm-1": [69, 85, 90, 90, 103, 112, 117, 155, 185, 346, 354, 545], "highest_polar_longitudinal_frequency_cm-1": 576}, "structure": {"cell": {"a": 15.764, "b": 4.182, "c": 7.666, "beta": 109.65}, "sites": [["La", "4i", 0.21, 0, 0.1558], ["La", "4i", 0.4636, 0, 0.2346], ["N", "4i", 0.3281, 0, 0.0208], ["Te", "4i", 0.1319, 0, 0.5364], ["S", "2a", 0, 0, 0]], "relaxed_in": "r²SCAN+rVV10", "starting_structure": "a calculated one from the Alexandria database"}, "ground_state": {"method": "r²SCAN+rVV10", "program": "dft", "energy_above_hull_meV_per_atom": 0, "magnetic_order": "none"}, "notes_on_the_results": {"notes": ["The least direct gap is only 0.83 eV in r²SCAN+rVV10, whose gaps are usually too narrow, so the electronic permittivity and the figures that grow with it may be too large. In our tests r²SCAN's ε∞ was 7% above measurement in GaAs, but 29% in Cu₂O, whose band edge has d states.", "Of the 12.5 that the ions add to the mean permittivity, 2.16 comes from the vibration at 104 cm⁻¹ (kinetic energy 68% Te and 32% La), 2.06 from that at 75 cm⁻¹ (50% Te and 49% La) and 1.47 from that at 312 cm⁻¹ (94% N). The polar vibrations' mean frequency, weighted by what each adds and taken over inverse squares, is 113 cm⁻¹.", "The lowest optical vibration's kinetic energy is 94% Te, and the highest one's 97% N.", "The structure's symmetry forbids piezoelectricity."]}, "run_times": {"this_property": ["r²SCAN+rVV10 finite-difference Γ-point phonons with their ground state (9 atoms, 96 k-points): 75 s on 16 vCPUs (AMD EPYC).", "r²SCAN DFPT permittivity and Born charges with their ground state (9 atoms, 96 k-points, further k-points of its own for the field's response): 45 s on 16 vCPUs (AMD EPYC).", "Together these used 32 vCPU-minutes."]}}